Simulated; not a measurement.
{"material": "HfSe₃ on HfSe₂", "family": "stacked monolayers of unlike semiconductors", "design": {"first": "HfSe2", "second": "HfSe3"}, "what": "The band offsets of one monolayer on another. The barrier for an electron is the second sheet's conduction edge less the first's, and for a hole the first's valence edge less the second's. Where a sheet's two faces are of different elements, the one named last faces the other sheet. A polar sheet's free structure may be given either way up. No sheet's stability was tested. Structures are Cartesian, in Å.", "method": "Each free sheet is relaxed in r²SCAN+rVV10 within its structure type, after a rough relaxation in PBEsol. Its band edges against the vacuum are HSE06's, with r²SCAN's shift by spin–orbit coupling. A slightly strained common cell, relaxed in r²SCAN+rVV10, adds the dipole that joining makes. It stands for a twisted or incommensurate stack, on which the spacing and binding depend. The sheets' mixing of states and screening of each other are left out, as are excitons, and an alloy is one ordered cell. All is in VASP, without spin polarisation.", "check_against_measurements": {"summary": "No barrier for electrons was scored against a measurement in this family. Five between dichalcogenides of Mo, W or Pt were missed by 0.07 eV on average (Baranowski 2017, Li 2021, Catanzaro 2023, Zhao 2024, Zhang 2025). The one that was found for another sheet, from MoS₂ into BN, is converted from two measurements for holes that disagree (Xing 2020, Huberich 2026), and the calculation is 1.3 eV under their mean. The barrier for holes failed its check, mostly through doubtful measurements that it missed by up to 2.8 eV, as from WSe₂ into SnS₂ (Zribi 2019). It was 0.4 to 0.5 eV too small into BN from three dichalcogenides (Ulstrup 2019, Sushko 2020, Magorrian 2022), and 0.4 too large from MoSe₂ into PbI₂ (Xiao 2020). From WS₂ into GaS it is 0.97 eV, against 0.58 for stoichiometric GaS and 0.92 for a sulphur-poor film (Lu 2021). The least change below is a guess from those misses. No binding energy was checked.", "properties": {"barrier for electrons": {"bar": "unchecked", "least_change_taken_as_resolved": "0.6 eV"}}, "failed": {"barrier for holes": "an error in a change of 1.12 eV, against a bar of 0.35 and 1.07 for predicting no change, mostly through three doubtful measurements among nine"}}, "caution": "Some of these results are doubtful; see the notes after them.", "first": {"name": "HfSe2", "formula": "HfSe2", "structure_type": "octahedra, like CdI₂", "edges_against_the_facing_vacuum_eV": {"r2SCAN": {"valence": -5.887, "conduction": -4.928}, "HSE06": {"valence": -6.115, "conduction": -4.794}, "HSE06_with_spin_orbit_shift": {"valence": -5.924, "conduction": -4.792}}, "edges_in_this_cell's_zone": ["Γ", "M"], "gap_eV": 1.132, "least_direct_gap_eV": 2.052, "vacuum_rise_from_far_to_facing_side_eV": -0.0, "before_relaxing": {"symbols": ["Se", "Hf", "Se"], "cell": [[3.861, 0.0, 0.0], [-1.9305, 3.343724, 0.0], [0.0, 0.0, 17.046895]], "positions": [[-0.0, 2.229149, 7.0], [0.0, 0.0, 8.523448], [1.9305, 1.114575, 10.046895]]}, "relaxed": {"symbols": ["Se", "Hf", "Se"], "cell": [[3.752469, 0.0, 0.0], [-1.876235, 3.249734, 0.0], [0.0, 0.0, 17.114778]], "positions": [[-0.0, 2.166489, 7.0], [-0.0, 0.0, 8.557389], [1.876235, 1.083245, 10.114778]]}}, "second": {"name": "HfSe3", "formula": "HfSe3", "structure_type": "chains of trigonal prisms, like ZrSe₃", "edges_against_the_facing_vacuum_eV": {"r2SCAN": {"valence": -5.581, "conduction": -4.835}, "HSE06": {"valence": -5.812, "conduction": -4.623}, "HSE06_with_spin_orbit_shift": {"valence": -5.667, "conduction": -4.614}}, "edges_in_this_cell's_zone": ["Γ", "0.60 Å⁻¹ from Γ"], "gap_eV": 1.053, "least_direct_gap_eV": 1.245, "vacuum_rise_from_far_to_facing_side_eV": 0.0, "before_relaxing": {"symbols": ["Se", "Hf", "Se", "Se", "Hf", "Se", "Se", "Se"], "cell": [[3.7495, 0.0, 0.0], [0.0, 5.448172, 0.0], [0.0, 0.0, 20.192354]], "positions": [[2.812125, 4.730988, 7.0], [0.937375, 3.537263, 8.615598], [2.812125, 2.343537, 7.0], [2.812125, 3.537263, 10.597301], [2.812125, 0.813177, 11.576756], [0.937375, 0.813177, 9.595053], [0.937375, 5.067623, 13.192354], [0.937375, 2.006902, 13.192354]]}, "relaxed": {"symbols": ["Se", "Hf", "Se", "Se", "Hf", "Se", "Se", "Se"], "cell": [[3.722391, 0.0, 0.0], [0.0, 5.417273, 0.0], [0.0, 0.0, 20.156427]], "positions": [[2.791793, 4.696473, 7.0], [0.930598, 3.517202, 8.612925], [2.791793, 2.337931, 7.0], [2.791793, 3.517202, 10.576239], [2.791793, 0.808565, 11.543501], [0.930598, 0.808565, 9.580187], [0.930598, 5.046568, 13.156427], [0.930598, 1.987836, 13.156427]]}}, "alignment": "type II, with electrons in HfSe₂ and holes in HfSe₃, 0.94 eV apart", "barriers_from_first_into_second_eV": {"electron": 0.115, "hole": -0.194}, "stack": {"principal_strains": [[0.0082, -0.0118], [0.0123, -0.008]], "spacing_A": 3.503, "rigid_binding_meV_per_A2": 15.09, "rise_of_second_sheet_by_the_dipole_eV": -0.063, "before_relaxing": {"symbols": ["Se", "Hf", "Se", "Se", "Hf", "Se", "Se", "Hf", "Se", "Se", "Hf", "Se", "Se", "Hf", "Se", "Se", "Hf", "Se", "Se", "Hf", "Se", "Se", "Hf", "Se", "Se", "Hf", "Se", "Se", "Hf", "Se", "Se", "Hf", "Se", "Se", "Hf", "Se", "Se", "Se", "Se", "Hf", "Se", "Se", "Hf", "Se", "Se", "Se", "Se", "Hf", "Se", "Se", "Hf", "Se", "Se", "Se", "Se", "Hf", "Se", "Se", "Hf", "Se", "Se", "Se", "Se", "Hf", "Se", "Se", "Hf", "Se", "Se", "Se", "Se", "Hf", "Se", "Se", "Hf", "Se", "Se", "Se"], "cell": [[6.536288, 0.0, 0.0], [-0.250061, 18.587456, 0.0], [0.0, 0.0, 26.547205]], "positions": [[4.157476, 14.869965, 7.0], [3.043089, 16.728711, 8.557389], [1.978713, 14.869964, 10.114778], [0.914338, 13.01122, 7.0], [-0.200049, 14.869965, 8.557389], [5.271864, 13.011219, 10.114778], [4.207488, 11.152474, 7.0], [3.093101, 13.011219, 8.557389], [2.028726, 11.152473, 10.114778], [0.96435, 9.293728, 7.0], [-0.150037, 11.152474, 8.557389], [5.321876, 9.293728, 10.114778], [4.2575, 7.434983, 7.0], [3.143114, 9.293728, 8.557389], [2.078738, 7.434982, 10.114778], [1.014363, 5.576237, 7.0], [-0.100024, 7.434983, 8.557389], [5.371888, 5.576236, 10.114778], [4.307513, 3.717491, 7.0], [3.193126, 5.576237, 8.557389], [2.12875, 3.717491, 10.114778], [1.064375, 1.858746, 7.0], [-0.050012, 3.717491, 8.557389], [5.4219, 1.858745, 10.114778], [4.357525, 0.0, 7.0], [3.243138, 1.858746, 8.557389], [2.178762, -1e-06, 10.114778], [0.864326, 16.728711, 7.0], [0.0, 0.0, 8.557389], [5.221851, 16.72871, 10.114778], [6.670189, 10.650401, 19.547205], [0.244794, 12.87373, 17.93428], [4.754889, 11.999151, 19.547205], [5.712539, 11.324776, 15.970966], [3.512938, 12.873731, 15.003704], [4.581481, 14.422685, 16.967018], [1.486746, 11.999151, 13.390778], [5.539131, 13.74831, 13.390778], [4.533104, 7.552491, 19.547205], [4.643996, 9.775821, 17.93428], [2.617804, 8.901242, 19.547205], [3.575454, 8.226867, 15.970966], [1.375852, 9.775822, 15.003704], [2.444395, 11.324776, 16.967018], [5.885948, 8.901241, 13.390778], [3.402045, 10.650401, 13.390778], [2.396018, 4.454582, 19.547205], [2.50691, 6.677912, 17.93428], [0.480718, 5.803332, 19.547205], [1.438368, 5.128957, 15.970966], [5.775054, 6.677912, 15.003704], [0.307309, 8.226866, 16.967018], [3.748862, 5.803332, 13.390778], [1.264959, 7.552491, 13.390778], [6.79522, 1.356673, 19.547205], [0.369825, 3.580002, 17.93428], [4.87992, 2.705423, 19.547205], [5.83757, 2.031048, 15.970966], [3.637968, 3.580003, 15.003704], [4.706511, 5.128957, 16.967018], [1.611776, 2.705422, 13.390778], [5.664161, 4.454582, 13.390778], [4.408073, 16.84622, 19.547205], [4.769027, 0.482093, 17.93428], [2.492773, 18.19497, 19.547205], [3.450423, 17.520595, 15.970966], [1.500883, 0.482093, 15.003704], [2.569425, 2.031048, 16.967018], [5.760917, 18.194969, 13.390778], [3.527075, 1.356672, 13.390778], [2.270987, 13.74831, 19.547205], [2.38188, 15.97164, 17.93428], [0.355687, 15.097061, 19.547205], [1.313337, 14.422685, 15.970966], [5.650024, 15.97164, 15.003704], [0.182278, 17.520595, 16.967018], [3.623831, 15.09706, 13.390778], [1.139928, 16.846219, 13.390778]]}, "relaxed": {"symbols": ["Se", "Hf", "Se", "Se", "Hf", "Se", "Se", "Hf", "Se", "Se", "Hf", "Se", "Se", "Hf", "Se", "Se", "Hf", "Se", "Se", "Hf", "Se", "Se", "Hf", "Se", "Se", "Hf", "Se", "Se", "Hf", "Se", "Se", "Hf", "Se", "Se", "Hf", "Se", "Se", "Se", "Se", "Hf", "Se", "Se", "Hf", "Se", "Se", "Se", "Se", "Hf", "Se", "Se", "Hf", "Se", "Se", "Se", "Se", "Hf", "Se", "Se", "Hf", "Se", "Se", "Se", "Se", "Hf", "Se", "Se", "Hf", "Se", "Se", "Se", "Se", "Hf", "Se", "Se", "Hf", "Se", "Se", "Se"], "cell": [[6.536288, 0.0, 0.0], [-0.250061, 18.587456, 0.0], [0.0, 0.0, 26.778279]], "positions": [[4.163496, 14.878258, 7.008996], [3.041381, 16.725773, 8.573752], [1.968153, 14.862329, 10.134466], [0.920436, 13.020465, 7.005828], [6.335202, 14.867312, 8.569073], [5.261376, 12.999468, 10.123869], [4.213326, 11.162066, 7.002703], [3.090756, 13.009208, 8.565603], [2.020112, 11.142089, 10.116278], [0.971776, 9.30105, 7.0], [6.383889, 11.150134, 8.561076], [5.312789, 9.289339, 10.117007], [4.2658, 7.440153, 7.001635], [3.142979, 9.29243, 8.558913], [2.07574, 7.430137, 10.118019], [1.022678, 5.581283, 7.005649], [-0.09936, 7.435793, 8.560851], [5.367805, 5.57704, 10.123512], [4.316544, 3.723453, 7.00859], [3.194034, 5.577721, 8.564065], [2.124703, 3.715168, 10.129938], [1.072165, 1.866193, 7.011622], [-0.049486, 3.71727, 8.570329], [5.4167, 1.854869, 10.138331], [4.364917, 0.006809, 7.011935], [3.244083, 1.859148, 8.572045], [1.919874, 18.582029, 10.136985], [0.870715, 16.735807, 7.010766], [-0.000678, -0.000763, 8.573201], [5.213582, 16.718013, 10.135506], [0.141403, 10.649352, 19.778017], [0.245142, 12.873998, 18.173696], [4.747224, 12.00127, 19.776943], [5.71257, 11.324988, 16.216977], [3.513415, 12.876141, 15.232525], [4.581057, 14.423508, 17.190395], [1.478433, 12.003046, 13.631582], [5.555347, 13.752302, 13.650021], [4.540648, 7.551364, 19.778109], [4.644177, 9.775802, 18.17427], [2.610015, 8.903177, 19.777034], [3.575186, 8.226878, 16.216753], [1.377908, 9.776868, 15.235652], [2.445899, 11.325248, 17.190592], [5.878246, 8.902209, 13.644671], [3.411248, 10.650738, 13.621304], [2.403392, 4.453381, 19.77818], [2.5067, 6.677814, 18.174132], [0.472914, 5.805258, 19.776982], [1.438389, 5.128401, 16.216446], [5.772192, 6.675179, 15.236213], [0.307718, 8.226796, 17.191688], [3.741217, 5.803069, 13.618336], [1.270015, 7.546419, 13.644832], [0.266469, 1.355528, 19.778095], [0.369721, 3.579779, 18.173707], [4.872146, 2.707288, 19.777101], [5.83709, 2.030741, 16.216589], [3.635751, 3.578419, 15.230659], [4.705456, 5.127836, 17.190683], [1.597057, 2.697744, 13.632034], [5.672188, 4.448339, 13.633575], [4.415626, 16.845148, 19.778279], [4.768875, 0.48204, 18.173488], [2.485061, 18.197036, 19.777161], [3.450204, 17.520451, 16.215526], [1.502181, 0.479653, 15.231534], [2.570124, 2.030963, 17.189584], [5.755594, 18.200763, 13.625685], [3.535702, 1.356373, 13.622897], [2.278364, 13.747211, 19.778256], [2.382289, 15.971837, 18.17395], [0.347843, 15.098978, 19.776876], [1.314149, 14.423669, 16.216729], [5.649576, 15.975661, 15.232974], [0.183328, 17.520711, 17.190215], [3.619991, 15.098268, 13.618004], [1.145985, 16.842383, 13.61874]]}}, "notes_on_the_results": {"warnings": ["One barrier is too near zero for this method to settle the type of alignment."]}, "run_times": ["r²SCAN+rVV10 relaxation of a free sheet in VASP, on 9×9 k-points (3 atoms): 416 s on 16 vCPUs (AMD EPYC).", "r²SCAN and HSE06 bands of a free sheet in VASP, on 12×12 k-points (3 atoms): 106 s on 16 vCPUs (Intel Xeon).", "r²SCAN bands of a free sheet with spin–orbit coupling in VASP, on 24×24 k-points (3 atoms): 241 s on 16 vCPUs (AMD EPYC).", "r²SCAN+rVV10 relaxation of a free sheet in VASP, on 9×6 k-points (8 atoms): 1,278 s on 16 vCPUs (Intel Xeon).", "r²SCAN and HSE06 bands of a free sheet in VASP, on 12×10 k-points (8 atoms): 581 s on 60 vCPUs (AMD EPYC).", "r²SCAN bands of a free sheet with spin–orbit coupling in VASP, on 12×10 k-points (8 atoms): 486 s on 60 vCPUs (Intel Xeon).", "r²SCAN+rVV10 search for the stack's spacing in VASP, on 4×2 k-points (78 atoms): 2,128 s on 60 vCPUs (Intel Xeon).", "r²SCAN+rVV10 relaxation of the stack in VASP, on 4×2 k-points (78 atoms): 1,786 s on 60 vCPUs (Intel Xeon).", "r²SCAN+rVV10 energy and dipole of the stack in VASP, on 4×2 k-points (78 atoms): 1,033 s on 60 vCPUs (Intel Xeon).", "r²SCAN+rVV10 energy and dipole of the stack's lower sheet in VASP, on 4×2 k-points (30 atoms): 654 s on 60 vCPUs (AMD EPYC).", "r²SCAN+rVV10 energy and dipole of the stack's upper sheet in VASP, on 4×2 k-points (48 atoms): 698 s on 60 vCPUs (Intel Xeon)."]}